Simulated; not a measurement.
{"material": "YAuSi", "space_group": "P6_3/mmc (194)", "method": "Plane-wave PAW DFT in our DFT code, on a perfect, fully ordered crystal, which may really be disordered, or stable only at another pressure or temperature. The main method, r²SCAN, relaxed it at 0 K within its space group, and searched its primitive cell for a lower electronic or magnetic state. Its Fermi surface is in r²SCAN, PBEsol, LAK (the meta-GGA of Lebeda, Aschebrock and Kümmel), HSE06 and r²SCAN with spin–orbit coupling, all from that structure and any moments, with no further search. Spin–orbit coupling is left out unless it's named. The interpolated bands were cut into sheets at a row of energies, for a thermal mean at 295 K, and Chambers's formula was summed over the electrons' semiclassical orbits on them, without magnetic breakdown. Except in any section on phonons, the scattering isn't calculated. Every state is assumed to have either the same mean free path λ or the same relaxation time, whose size then cancels from the weak-field Hall coefficient. In r²SCAN with spin–orbit coupling the sheets are the program's coarser ones, since the run with the usual ones failed. The Hall tensors for assumed scattering in r²SCAN with spin–orbit coupling, at 295 K, and any bands' parts of them, come instead from further runs, in which our own code summed the weak-field limit of Chambers's formula over the sheets' triangles, with no orbits. Those sheets were cut at the usual accuracy, though in r²SCAN with spin–orbit coupling without the program's optional refinement.", "definitions": "The Hall tensor R is that of E = (R B) × J, and is negative for electrons. Its mean is a third of its trace. The Hall density is 1/|eR|, from that mean, and counts the carriers only for a single round pocket. ρλ is the resistivity times an equal path, and its mean is that of the mean conductivity. The Hall mobility is the size of the mean R over the mean resistivity, so in an anisotropic metal it mixes directions. It's left out where the anisotropy is extreme, or puts it above the mobility for every choice of axes. The ballistic conductance is per area of the named plane. x lies along a, y in the plane of a and b, and z at right angles to both.", "tests": "Our tests, as shares of a Hall tensor's largest component (or of 0.5e-10 m³/C, if that is more), for assumed scattering: in the main method, finer meshes and sheets moved about 4,000 metals' tensors at 0 K by a median 0.3%, about one in 100 by over 10%, and the worst by 56%. Our own sum over the triangles stands in for the orbits where the usual sheets failed, where ρλ differs over tenfold between directions, or where the tensors at 0 and 295 K lie very far apart. In PBEsol, VASP with BoltzTraP2 repeated 131 cells of up to 8 atoms within a median 2.5% for equal paths and 5% for equal times, though a tenth were over about 20% off, and the worst 73%. The finer settings moved the mean transverse magnetoresistance at 100 T nm by a median 0.3% of itself and up to 20%, where it's over 0.001%. HSE06's k-mesh is twice as coarse as the others', and neither it nor the phonons' meshes were tested.", "lab_check": "Our Hall coefficients missed their lab check, which was fixed beforehand for equal paths. In 15 nonmagnetic compounds at room temperature, two of them silicides and none an aluminide, the main method's differed from the measured ones by a median 59%, with one sign wrong, and 5 of 14 elements' signs were wrong too. For equal times the compounds' differed by 57%, with no sign wrong. With the phonons' own scattering they differed by 39%, with no sign wrong, in the 14 that gave a value. Most of the measurements are of films or were read off figures, and three doubtful ones were left out. Other studies of three of our worst misses, which we looked for only afterwards, differ from those used by up to tenfold and lie nearer to ours, so these figures may overstate our errors up to twofold.", "doubts": ["Some of these results are doubtful; see the notes after them."], "with_the_phonons'_scattering": "Its phonons weren't calculated, so its stability is unchecked too.", "Hall_coefficient_at_295_K_for_assumed_scattering_1e-10_m3_C": {"r²SCAN": {"equal_mean_free_paths": {"field along a": -5.29, "field along c": 3.63, "mean": -2.32}, "equal_relaxation_times": {"field along a": 2.15, "field along c": 18.5, "mean": 7.62}}, "PBEsol": {"equal_mean_free_paths": {"field along a": -4.58, "field along c": 4.7, "mean": -1.49}, "equal_relaxation_times": {"field along a": 1.43, "field along c": 17.0, "mean": 6.63}}, "LAK": {"equal_mean_free_paths": {"field along a": -6.56, "field along c": 2.33, "mean": -3.6}, "equal_relaxation_times": {"field along a": 3.93, "field along c": 20.5, "mean": 9.46}}, "HSE06": {"equal_mean_free_paths": {"field along a": -7.05, "field along c": 3.84, "mean": -3.42}, "equal_relaxation_times": {"field along a": 2.69, "field along c": 21.8, "mean": 9.05}}, "r²SCAN with spin–orbit coupling": {"equal_mean_free_paths": {"field along a": -5.07, "field along c": 3.82, "mean": -2.11}, "equal_relaxation_times": {"field along a": 0.711, "field along c": 16.0, "mean": 5.82}}}, "its_mean_for_equal_paths": {"sign": "All 5 methods with a value have it negative, though they share that assumption.", "range_across_methods_1e-10_m3_C": 2.11, "as_percent_of_their_mean_size": 82.0, "equal_times_give_the_opposite_sign_in": ["r²SCAN", "PBEsol", "LAK", "HSE06", "r²SCAN with spin–orbit coupling"]}, "by_band_in_r²SCAN_for_equal_paths": {"about": "The bands near the Fermi level, upwards in energy, but for those with next to no part. Two that a screw axis sticks together on a face of the zone count as one.", "bands": [{"percent_of_the_conductivity": 5.7, "part_of_the_mean_Hall_coefficient_1e-10_m3_C": 1.44}, {"percent_of_the_conductivity": 31.9, "part_of_the_mean_Hall_coefficient_1e-10_m3_C": 2.48}, {"percent_of_the_conductivity": 62.4, "part_of_the_mean_Hall_coefficient_1e-10_m3_C": -6.23}]}, "magnetoresistance": {"about": "The rise of the resistivity in a field, in % and to no finer than 0.001, for equal paths. It depends only on the field times the path. A mean is over fields and currents along x, y and z. These values have no lab check.", "transverse_mean": {"r²SCAN": {"100 T nm": 1.1, "1000 T nm": 40.0}, "PBEsol": {"100 T nm": 1.0, "1000 T nm": 36.0}, "LAK": {"100 T nm": 1.1, "1000 T nm": 46.0}, "HSE06": {"100 T nm": 1.2, "1000 T nm": 43.0}, "r²SCAN with spin–orbit coupling": {"100 T nm": 1.5, "1000 T nm": 43.0}}, "longitudinal_mean": {"r²SCAN": {"100 T nm": 0.34, "1000 T nm": 8.1}, "PBEsol": {"100 T nm": 0.33, "1000 T nm": 8.0}, "LAK": {"100 T nm": 0.29, "1000 T nm": 6.8}, "HSE06": {"100 T nm": 0.35, "1000 T nm": 8.1}, "r²SCAN with spin–orbit coupling": {"100 T nm": 0.35, "1000 T nm": 8.3}}, "in_r²SCAN_at_100_T_nm": {"field along x": {"current along x": 0.35, "current along y": 0.7, "current along z": 1.9}, "field along y": {"current along x": 0.7, "current along y": 0.36, "current along z": 1.9}, "field along z": {"current along x": 0.68, "current along y": 0.68, "current along z": 0.29}}}, "Fermi_surface": {"r²SCAN": {"rho_lambda_1e-16_ohm_m2": {"along a": 21.7, "along c": 18.4, "mean": 20.4}, "mean_speed_1e5_m_s": 5.55, "ballistic_conductance_1e15_S_m2": {"(0001)": 0.383, "(10-10)": 0.353, "(11-20)": 0.347, "(10-11)": 0.362}}, "PBEsol": {"rho_lambda_1e-16_ohm_m2": {"along a": 21.2, "along c": 15.4, "mean": 18.8}, "mean_speed_1e5_m_s": 5.26, "ballistic_conductance_1e15_S_m2": {"(0001)": 0.441, "(10-10)": 0.37, "(11-20)": 0.364, "(10-11)": 0.385}}, "LAK": {"rho_lambda_1e-16_ohm_m2": {"along a": 22.6, "along c": 22.5, "mean": 22.6}, "mean_speed_1e5_m_s": 5.51, "ballistic_conductance_1e15_S_m2": {"(0001)": 0.327, "(10-10)": 0.332, "(11-20)": 0.328, "(10-11)": 0.334}}, "HSE06": {"rho_lambda_1e-16_ohm_m2": {"along a": 24.3, "along c": 19.1, "mean": 22.3}, "mean_speed_1e5_m_s": 6.15, "ballistic_conductance_1e15_S_m2": {"(0001)": 0.364, "(10-10)": 0.319, "(11-20)": 0.314, "(10-11)": 0.328}}, "r²SCAN with spin–orbit coupling": {"rho_lambda_1e-16_ohm_m2": {"along a": 21.0, "along c": 18.6, "mean": 20.2}, "mean_speed_1e5_m_s": 5.33, "ballistic_conductance_1e15_S_m2": {"(0001)": 0.372, "(10-10)": 0.362, "(11-20)": 0.353, "(10-11)": 0.37}}}, "at_0_K": {"Hall_coefficient_1e-10_m3_C": {"r²SCAN": {"equal_mean_free_paths": {"field along a": -6.21, "field along c": 3.81, "mean": -2.87}, "equal_relaxation_times": {"field along a": 2.03, "field along c": 18.4, "mean": 7.48}}}, "largest_change_of_a_component_with_finer_meshes_and_sheets_in_r²SCAN": {"equal_mean_free_paths": {"1e-10_m3_C": 0.046, "percent_of_the_largest_component": 0.7}, "equal_relaxation_times": {"1e-10_m3_C": 0.021, "percent_of_the_largest_component": 0.1}}}, "copper_calculated_likewise": {"Hall_coefficient_at_295_K_1e-10_m3_C": {"with_the_phonons'_scattering": {"r²SCAN": -0.399, "PBEsol": -0.389, "RPBE": -0.477}, "equal_mean_free_paths": {"r²SCAN": -0.357, "PBEsol": -0.358, "LAK": -0.35, "HSE06": -0.375}, "equal_relaxation_times": {"r²SCAN": -0.452, "PBEsol": -0.453, "LAK": -0.444, "HSE06": -0.472}}, "transverse_magnetoresistance_at_100_T_nm_percent": {"r²SCAN": 0.027, "PBEsol": 0.027, "LAK": 0.027, "HSE06": 0.028}}, "structure_in_r²SCAN": {"conventional_cell": {"lengths_A": [4.2477, 4.2477, 7.9448], "angles_deg": [90.0, 90.0, 120.0]}, "primitive_vectors_A": [[4.2477, 0.0, 0.0], [-2.1238, 3.6786, 0.0], [0.0, 0.0, 7.9448]], "fractional_sites": [["Y", 0.0, 0.0, 0.0], ["Y", 0.0, 0.0, 0.5], ["Au", 0.3333, 0.6667, 0.25], ["Au", 0.6667, 0.3333, 0.75], ["Si", 0.3333, 0.6667, 0.75], ["Si", 0.6667, 0.3333, 0.25]]}, "notes_on_the_results": {"doubts": ["The mean Hall coefficient's sign depends on the scattering: r²SCAN's for equal paths is the opposite of that for equal times, and so may be wrong.", "In r²SCAN its bands' parts of the mean Hall coefficient for equal paths nearly cancel, so unequal scattering could change even its sign."]}, "run_times": ["r²SCAN relaxation of the crystal, with a search for lower electronic states, in our DFT code (6 atoms): 58 s on 32 vCPUs (AMD EPYC 9755).", "r²SCAN Fermi sheets at 295 K, with their orbits in a magnetic field, in our DFT code (6 atoms): 122 s on 16 vCPUs (Intel Xeon).", "r²SCAN Fermi sheets at 0 K, with their orbits in a magnetic field, in our DFT code, 2 runs (6 atoms): 16 to 70 s each on 16 vCPUs (Intel Xeon).", "PBEsol Fermi sheets at 295 K, with their orbits in a magnetic field, in our DFT code (6 atoms): 81 s on 16 vCPUs (Intel Xeon).", "LAK Fermi sheets at 295 K, with their orbits in a magnetic field, in our DFT code (6 atoms): 62 s on 16 vCPUs (AMD EPYC).", "HSE06 Fermi sheets at 295 K, with their orbits in a magnetic field, in our DFT code (6 atoms): 133 s on 16 vCPUs (Intel Xeon).", "r²SCAN with spin–orbit coupling Fermi sheets at 295 K, with their orbits in a magnetic field, in our DFT code, in which at least one calculation stopped for want of memory: 137 s on 16 vCPUs (Intel Xeon).", "r²SCAN with spin–orbit coupling Fermi sheets at 295 K, with their orbits in a magnetic field, in our DFT code (6 atoms): 52 s on 16 vCPUs (Intel Xeon).", "r²SCAN with spin–orbit coupling Fermi sheets at 295 K, for the sum over their triangles, in our DFT code (6 atoms): 92 s on 16 vCPUs (AMD EPYC)."]}